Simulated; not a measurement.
{"formula": "FeTa2O6", "space_group": "P4_2/mnm", "property": "surface energy and band edges", "of": {"face": "(0 0 1)", "termination": "half a plane of FeO2, with Ta at 1.56 Å beneath it as cut"}, "method": {"name": "r²SCAN+U (U = 2.5 eV on Fe) on a slab", "program": "dft", "known_error": "Magnets with a gap are untested, and on ten faces of other crystals ionisation energies were on average 0.8 eV too low in r²SCAN and 0.4 eV off in HSE06, and up to 1.7 and 1.1 too low. No slab in those tests had a U."}, "notes": ["Those differ slightly, which adds to the error of any difference between the runs, and can by itself fail a check.", "The slab was started in the crystal's magnetic order, and no other was tried at the face.", "The moments are sizes, for each element's outermost atoms, however deep those lie. Each is within a sphere whose radius is about 0.4 of its atom's shortest bond, so a change in that bond at the face changes the value by that alone.", "The cut leaves half of one plane on each side, and a face that ends in a whole plane can have very different values.", "The cut breaks 13.2 Fe–O (2.10 to 2.17 Å) and 8.8 Ta–O (2.01 Å) bonds per nm², for the two new faces together.", "The slab is bare and stoichiometric. A learned potential (PET-OMat) chose its cut and starting positions, from which r²SCAN+U relaxed it, with its middle held. A reconstruction may have been missed.", "The values leave out spin–orbit coupling.", "The remaining notes are on the crystal's structure and ground state.", "In our tests on oxides, the gap in r²SCAN with a U missed measured ones by 0.5 eV on average, and was about as often too wide as too narrow.", "r²SCAN+U can choose the wrong magnetic order, or give one to a crystal that really has none."], "caution": "Some of these results are doubtful; see the notes after them.", "values": {"surface_energy_J_per_m2": 1.31, "ionisation_energy_eV": 5.69, "electron_affinity_eV": 3.6, "gap_at_face_eV": 2.09, "tensile_surface_stress_averaged_over_directions_N_per_m": -2.0, "outer_atoms_move_out_from_slab_middle_A": {"Fe": 0.09, "O": {"least": 0.0, "greatest": 0.14}}, "moment_within_spheres_of_topmost_atoms_μB": {"Fe": 3.2}, "their_moment_within_spheres_in_the_crystal_μB": {"Fe": 3.49}}, "structure": {"cell": {"a": 4.77, "c": 9.204}, "sites": [["Fe", "2a", 0, 0, 0], ["Ta", "4e", 0, 0, 0.3307], ["O", "4f", 0.3116, 0.3116, 0], ["O", "8j", 0.2932, 0.2932, 0.32]], "relaxed_in": "r²SCAN+U (U = 2.5 eV on Fe)", "starting_structure": "a measured one from the Crystallography Open Database", "slab": {"atoms": 108, "thickness_A": 27.6, "surface_cell": {"a": 4.77, "b": 9.54, "gamma": 90.0}}}, "ground_state": {"method": "r²SCAN+U", "program": "dft", "energy_above_hull_meV_per_atom": 0, "magnetic_order": "antiferromagnetic"}, "notes_on_the_results": {"notes": ["Relaxing forms new Fe–O bonds of 1.89 Å in place of severed ones.", "It moves Fe atoms by up to 1.7 Å, so the values are of a face that has rearranged, and may no longer end as it was cut.", "A calculation of the band edges in HSE06 failed.", "In the slab's middle, the orbitals that have a U started from the crystal's own filling. Near its faces they went on from a thinner slab's, which had started from that too. The free atoms were slightly shaken. Some or all of the outer Fe ions ended in another filling than the crystal's. The outer ions' other fillings weren't searched, and one may lie lower."]}, "run_times": {"this_property": ["The learned potential PET-OMat, first guess at the structure, which DFT may not use (36 atoms): 11 s on 4 vCPUs (AMD EPYC).", "The learned potential PET-OMat, screening and relaxations of candidate slabs, 4 runs: from 71 s (at most 96 atoms, 1 face) to 11 min (at most 200 atoms, 9 faces) on 16 vCPUs (Intel Xeon), summing to 16 min.", "r²SCAN+U relaxation in a fixed cell, 7 runs (spin-polarised): from 1.9 min (36 atoms, 48 k-points, 5 steps) to 34 min (144 atoms, 4 k-points, cell with vacuum, 12 steps) on 16 vCPUs (AMD EPYC), summing to 59 min.", "r²SCAN+U relaxation in a fixed cell (216 atoms, 4 k-points, spin-polarised, cell with vacuum, 8 steps): 13 min on 32 vCPUs (AMD EPYC).", "r²SCAN+U single point, 12 runs (spin-polarised): from 17 s (36 atoms, 45 k-points) to 11 min (216 atoms, 6 k-points, cell with vacuum) on 16 vCPUs (AMD EPYC), summing to 35 min.", "r²SCAN+U single point with band energies, 4 runs (spin-polarised): from 23 s (36 atoms, 45 k-points, bands at 1 k-point) to 22 min (216 atoms, 6 k-points, bands at 14 k-points, cell with vacuum) on 16 vCPUs, summing to 38 min.", "HSE06 single point with band energies (36 atoms, 45 k-points, bands at 6 k-points, spin-polarised): 2.6 min on 32 vCPUs (AMD EPYC).", "PBEsol+U single point, 2 runs (36 atoms, 12 k-points, spin-polarised): 23 s each on 4 vCPUs (AMD EPYC).", "PBEsol+U search for the lowest filling of the orbitals (36 atoms, 12 k-points, spin-polarised, light settings): 2.0 min on 4 vCPUs (AMD EPYC).", "HSE06 single point with band energies (36 atoms, 45 k-points, bands at 6 k-points, spin-polarised): 20 min on 32 vCPUs (AMD EPYC).", "HSE06 single point, with its SCF unconverged, 2 runs (144 atoms, 2 k-points, spin-polarised, cell with vacuum): 63 min to 1.8 h each on 32 vCPUs (Intel Xeon).", "r²SCAN+U relaxation in a fixed cell, with its SCF unconverged (72 atoms, 8 k-points, spin-polarised, cell with vacuum): 14 min on 16 vCPUs (AMD EPYC).", "r²SCAN+U relaxation in a fixed cell (72 atoms, 8 k-points, spin-polarised, cell with vacuum, 24 steps): 2.5 h on 32 vCPUs (AMD EPYC).", "HSE06 single point, unfinished, 2 runs (72 atoms, 6 k-points, spin-polarised, cell with vacuum): 15 h each on 16 vCPUs (AMD EPYC).", "Together these used 715 vCPU-hours.", "These runs were for 3 cuts of its faces together."]}}